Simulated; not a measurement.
{"formula": "C16H12O5", "space_group": "P-1", "property": "electric field gradients and quadrupole couplings", "method": {"name": "r²SCAN+rVV10", "program": "dft", "known_error": "In our tests on 74 crystals, 83 quadrupole couplings of various elements lay typically 10% from the measured ones, and within 25% four times in five, though small ones can be far off."}, "notes": ["The gradients are for atoms at rest. Vzz is the tensor's principal value of largest size. A coupling is the size of eQVzz/h, for the isotope's tabulated quadrupole moment Q (Stone, IAEA, INDC(NDS)-0833, 2021). A site's number counts its element's sites in the structure's order.", "Our tests had no ²H. Where water or a CH₃, NH₃ or NH₄ group turns, a measured coupling is an average, and can be far smaller."], "caution": "Some of these results are doubtful; see the notes after them.", "structure": {"cell": {"a": 7.224, "b": 7.967, "c": 11.444, "alpha": 96.71, "beta": 93.18, "gamma": 117.13}, "sites": [["C", "2i", 0.0019, 0.2206, 0.4724], ["C", "2i", 0.1886, 0.1642, 0.2461], ["C", "2i", 0.1973, 0.1639, 0.1248], ["C", "2i", 0.2009, 0.3262, 0.3169], ["C", "2i", 0.223, 0.3216, 0.0745], ["C", "2i", 0.2237, 0.4851, 0.2661], ["C", "2i", 0.2435, 0.3112, 0.9462], ["C", "2i", 0.2358, 0.4871, 0.1436], ["C", "2i", 0.2622, 0.4742, 0.89], ["C", "2i", 0.2548, 0.6488, 0.0868], ["C", "2i", 0.275, 0.4665, 0.7687], ["C", "2i", 0.2722, 0.6371, 0.9577], ["C", "2i", 0.2997, 0.6202, 0.7141], ["C", "2i", 0.2996, 0.7923, 0.9023], ["C", "2i", 0.3128, 0.7835, 0.7815], ["C", "2i", 0.4403, 0.7835, 0.3796], ["H", "2i", 0.0735, 0.9229, 0.5795], ["H", "2i", 0.0955, 0.7089, 0.5374], ["H", "2i", 0.0273, 0.2116, 0.5653], ["H", "2i", 0.1891, 0.0405, 0.0695], ["H", "2i", 0.1899, 0.9234, 0.2435], ["H", "2i", 0.2664, 0.3382, 0.7194], ["H", "2i", 0.3105, 0.6123, 0.6195], ["H", "2i", 0.3105, 0.9201, 0.9531], ["H", "2i", 0.3338, 0.9059, 0.7407], ["H", "2i", 0.4252, 0.9086, 0.4159], ["H", "2i", 0.4679, 0.1841, 0.695], ["H", "2i", 0.5164, 0.7412, 0.4475], ["O", "2i", 0.1765, 0.0199, 0.2998], ["O", "2i", 0.204, 0.334, 0.4363], ["O", "2i", 0.251, 0.1744, 0.8892], ["O", "2i", 0.2314, 0.6348, 0.3402], ["O", "2i", 0.2536, 0.7929, 0.1395]], "relaxed_in": "r²SCAN+rVV10", "starting_structure": "a measured one from the Crystallography Open Database"}, "values": {"sites": {"C1": {"Vzz_1e21_V_per_m2": 4.79, "asymmetry": 0.06}, "C2": {"Vzz_1e21_V_per_m2": -3.43, "asymmetry": 0.21}, "C3": {"Vzz_1e21_V_per_m2": 2.57, "asymmetry": 0.27}, "C4": {"Vzz_1e21_V_per_m2": -2.63, "asymmetry": 0.74}, "C5": {"Vzz_1e21_V_per_m2": 2.43, "asymmetry": 0.32}, "C6": {"Vzz_1e21_V_per_m2": -2.96, "asymmetry": 0.38}, "C7": {"Vzz_1e21_V_per_m2": 4.56, "asymmetry": 0.21}, "C8": {"Vzz_1e21_V_per_m2": 1.29, "asymmetry": 0.34}, "C9": {"Vzz_1e21_V_per_m2": 2.61, "asymmetry": 0.28}, "C10": {"Vzz_1e21_V_per_m2": 4.37, "asymmetry": 0.28}, "C11": {"Vzz_1e21_V_per_m2": 3.39, "asymmetry": 0.09}, "C12": {"Vzz_1e21_V_per_m2": 2.58, "asymmetry": 0.39}, "C13": {"Vzz_1e21_V_per_m2": 3.37, "asymmetry": 0.08}, "C14": {"Vzz_1e21_V_per_m2": 3.62, "asymmetry": 0.15}, "C15": {"Vzz_1e21_V_per_m2": 3.43, "asymmetry": 0.05}, "C16": {"Vzz_1e21_V_per_m2": 4.64, "asymmetry": 0.01}, "H1": {"Vzz_1e21_V_per_m2": 2.71, "asymmetry": 0.09, "isotope": "2H", "quadrupole_coupling_size_MHz": 0.187, "highest_NQR_line_MHz": 0.145}, "H2": {"Vzz_1e21_V_per_m2": 2.74, "asymmetry": 0.09, "isotope": "2H", "quadrupole_coupling_size_MHz": 0.19, "highest_NQR_line_MHz": 0.147}, "H3": {"Vzz_1e21_V_per_m2": 2.8, "asymmetry": 0.09, "isotope": "2H", "quadrupole_coupling_size_MHz": 0.193, "highest_NQR_line_MHz": 0.15}, "H4": {"Vzz_1e21_V_per_m2": 2.87, "asymmetry": 0.05, "isotope": "2H", "quadrupole_coupling_size_MHz": 0.198, "highest_NQR_line_MHz": 0.151}, "H5": {"Vzz_1e21_V_per_m2": 3.15, "asymmetry": 0.14, "isotope": "2H", "quadrupole_coupling_size_MHz": 0.217, "highest_NQR_line_MHz": 0.171}, "H6": {"Vzz_1e21_V_per_m2": 2.9, "asymmetry": 0.03, "isotope": "2H", "quadrupole_coupling_size_MHz": 0.2, "highest_NQR_line_MHz": 0.152}, "H7": {"Vzz_1e21_V_per_m2": 2.82, "asymmetry": 0.05, "isotope": "2H", "quadrupole_coupling_size_MHz": 0.195, "highest_NQR_line_MHz": 0.149}, "H8": {"Vzz_1e21_V_per_m2": 2.89, "asymmetry": 0.03, "isotope": "2H", "quadrupole_coupling_size_MHz": 0.199, "highest_NQR_line_MHz": 0.151}, "H9": {"Vzz_1e21_V_per_m2": 2.93, "asymmetry": 0.05, "isotope": "2H", "quadrupole_coupling_size_MHz": 0.202, "highest_NQR_line_MHz": 0.154}, "H10": {"Vzz_1e21_V_per_m2": 2.77, "asymmetry": 0.09, "isotope": "2H", "quadrupole_coupling_size_MHz": 0.191, "highest_NQR_line_MHz": 0.148}, "H11": {"Vzz_1e21_V_per_m2": 2.64, "asymmetry": 0.1, "isotope": "2H", "quadrupole_coupling_size_MHz": 0.183, "highest_NQR_line_MHz": 0.141}, "H12": {"Vzz_1e21_V_per_m2": 2.61, "asymmetry": 0.08, "isotope": "2H", "quadrupole_coupling_size_MHz": 0.18, "highest_NQR_line_MHz": 0.139}, "O1": {"Vzz_1e21_V_per_m2": 14.7, "asymmetry": 0.5, "Vzz_axis": "along b", "isotope": "17O", "quadrupole_coupling_size_MHz": 9.1, "highest_NQR_line_MHz": 2.61}, "O2": {"Vzz_1e21_V_per_m2": -20.1, "asymmetry": 0.84, "Vzz_axis": "at 89° to its shortest bond (to C)", "isotope": "17O", "quadrupole_coupling_size_MHz": 12.4, "highest_NQR_line_MHz": 3.37}, "O3": {"Vzz_1e21_V_per_m2": -17.7, "asymmetry": 0.21, "Vzz_axis": "at 89° to its shortest bond (to C)", "isotope": "17O", "quadrupole_coupling_size_MHz": 11.0, "highest_NQR_line_MHz": 3.27}, "O4": {"Vzz_1e21_V_per_m2": -21.0, "asymmetry": 0.81, "Vzz_axis": "at 90° to its shortest bond (to C)", "isotope": "17O", "quadrupole_coupling_size_MHz": 13.0, "highest_NQR_line_MHz": 3.54}, "O5": {"Vzz_1e21_V_per_m2": -17.6, "asymmetry": 0.04, "Vzz_axis": "at 90° to its shortest bond (to C)", "isotope": "17O", "quadrupole_coupling_size_MHz": 10.9, "highest_NQR_line_MHz": 3.27}}}, "ground_state": {"method": "r²SCAN+rVV10", "program": "dft", "energy_above_hull_meV_per_atom": 257, "magnetic_order": "none"}, "notes_on_the_results": {"notes": ["By Löwdin's projections, O2's p orbital along the axis of Vzz holds 1.89 electrons, and the two across it 1.42 each on average; O3's p orbital along the axis of Vzz holds 1.85 electrons, and the two across it 1.44 each on average; O4's p orbital along the axis of Vzz holds 1.89 electrons, and the two across it 1.42 each on average. These counts move charge from anions to cations, so they compare only between sites with like neighbours, and to about 0.03 electron. In our tests such counts followed large changes of a gradient, but not always those of about 10%.", "Where the asymmetry is near 1, Vzz's sign and axis say little.", "The remaining notes are on the crystal's structure and ground state.", "Its volume ends 8% smaller than in the measured structure from which it began. The calculation leaves out thermal and zero-point expansion.", "In our tests on crystals of molecules, so narrow a gap in r²SCAN+rVV10 was typically 25 to 40% narrower than HSE06's, which may itself be too narrow."]}, "run_times": {"this_property": ["r²SCAN+rVV10 single point with electric field gradients (66 atoms, 75 k-points): 50 s on 16 vCPUs (Intel Xeon).", "r²SCAN+rVV10 single point (66 atoms, 75 k-points): 80 s on 16 vCPUs (Intel Xeon).", "Together these used 35 vCPU-minutes."]}}